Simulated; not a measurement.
{"formula": "CsTl2NbBr8", "space_group": "P2/m", "property": "orbital make-up of the electronic states", "method": {"name": "r²SCAN+rVV10, with Löwdin's projections of the states", "program": "our DFT code", "known_error": "In our tests on 61 crystals, our DFT code and VASP agreed within 0.05 eV on a centre and 1 point on a share nine times in ten, but another choice of orbitals often changes a share by 10 to 60% of itself, and typically moves a centre by 0.1 eV, or by 0.3 for an early metal's d and 0.7 for a metal's p."}, "notes": ["Our DFT code projects the states on free atoms' orbitals, made orthogonal by Löwdin's method, and our own script averages over energy, so counts and shares are approximate.", "A shell's centre is the mean energy of the middle 80% of its filled states, over all its element's atoms, and its marks are the means around their 10% and 90% points. Its count includes its share of the bonds, so a formally empty shell has one too.", "Energies are from the valence-band top, and states are counted down to −17 eV. A shell may have gaps between its marks, so its centre is a mean and needn't be a level. Weight in a distant band can pull a mark far out, and the centre too.", "The shares of the highest filled and the lowest empty state are means over any states that are degenerate with them. Those within 0.3 eV can differ, since a flatter band nearby can outweigh that state.", "The rest of the states lies in shells that aren't named, such as most elements' outer s, or in no orbital, as between the atoms. Most metals' empty p shells aren't projected on, so their neighbours' counts and shares take in part of that weight.", "The empty d shell of Cs isn't projected on, so the other atoms' shares take in part of that weight.", "These states are calculated without spin–orbit coupling, which would split Br 4p, Cs 5p and Tl 6p."], "caution": "The crystal's structure or ground state is in some doubt; see the notes after the results.", "structure": {"cell": {"a": 6.255, "b": 10.028, "c": 7.466, "beta": 115.7}, "sites": [["Cs", "1a", 0, 0, 0], ["Tl", "2k", 0, 0.2293, 0.5], ["Nb", "1b", 0, 0.5, 0], ["Br", "2m", 0.3384, 0, 0.7], ["Br", "2n", 0.2204, 0.5, 0.7884], ["Br", "4o", 0.2755, 0.3203, 0.2223]], "relaxed_in": "r²SCAN+rVV10", "starting_structure": "a calculated one from the Alexandria database"}, "values": {"filled_shells": {"Cs 5p": {"electrons_per_atom": 6.0, "centre_eV": -7.48, "lower_mark_eV": -7.6, "upper_mark_eV": -7.3}, "Tl 6s": {"electrons_per_atom": 1.9, "centre_eV": -3.86, "lower_mark_eV": -5.2, "upper_mark_eV": -0.4}, "Tl 6p": {"electrons_per_atom": 0.9, "centre_eV": null, "lower_mark_eV": null, "upper_mark_eV": -0.9}, "Nb 4d": {"electrons_per_atom": 3.6, "centre_eV": null, "lower_mark_eV": null, "upper_mark_eV": -2.0}, "Br 4p": {"electrons_per_atom": 5.3, "centre_eV": -2.34, "lower_mark_eV": -4.3, "upper_mark_eV": -0.9}}, "shares_within_0.3_eV_of_the_valence_band_top_percent": {"Br 4p": 68, "Tl 6s": 23, "Nb 4d": 4, "Tl 6p": 3, "the rest": 1}, "shares_within_0.3_eV_of_the_conduction_band_bottom_percent": {"Nb 4d": 68, "Br 4p": 26, "Tl 6p": 2, "Tl 6s": 1, "the rest": 3}, "shares_of_the_highest_filled_state_percent": {"Br 4p": 71, "Tl 6s": 26, "Tl 6p": 2, "the rest": 1}, "shares_of_the_lowest_empty_state_percent": {"Nb 4d": 72, "Br 4p": 20, "Tl 6p": 6, "the rest": 2}}, "ground_state": {"method": "r²SCAN+rVV10", "program": "our DFT code", "energy_above_hull_meV_per_atom": 73, "magnetic_order": "none"}, "notes_on_the_results": {"notes": ["Part of Tl 6p lies far down, among the s bands, which pull its lower mark down to −14.5 eV, and can pull its centre too, which comes out at −4.46 eV, so neither is given as a value.", "Part of Nb 4d lies far down, among the s bands, which pull its lower mark down to −9.7 eV, and can pull its centre too, which comes out at −3.93 eV, so neither is given as a value.", "The highest energy at which Cs 5p holds most of the states is −7.33 eV, and the next band begins 2.00 eV above that.", "The remaining notes are on the crystal's structure and ground state.", "At its size, the gap in r²SCAN+rVV10 is typically 20 to 40% too narrow, by our tests, and can be under half the real one."]}, "run_times": {"this_property": ["Our DFT code, r²SCAN+rVV10 single point with density of states (12 atoms, 75 k-points, 540-point k-mesh for the density of states): 73 s on 16 vCPUs (Intel Xeon)."]}}